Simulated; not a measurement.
{"formula": "CsHoCdTe3", "space_group": "Cmcm", "property": "point defect", "of": {"defect": "Te vacancy", "site": ["Te", "8f", 0, 0.3758, 0.5442]}, "method": {"name": "DD-RSH-CAM supercell at one k-point, with the atoms held where r²SCAN+rVV10 left them after a search in PBEsol, and corrected for its size", "program": "VASP 6.6.1, with our DFT code for the band gap and the permittivities, and pydefect 0.10.1 for the correction", "known_error": "Seven anion vacancies' levels were 0.2 eV from measured ones on average."}, "notes": ["Charges from +2 to 0 were calculated, in a supercell of 48 atoms whose images lie 10.7 Å apart. There, at one mean-value k-point, away from Γ, VASP relaxed seven defect structures with PBEsol, and then, with r²SCAN+rVV10, the best at each charge that the defect held. A relaxation stops, often at its first step in the second functional, once it is predicted to gain under 4 meV more in the first or 8 meV in the second, and that gain is counted. One that runs out of steps may have up to 50 meV left. The size correction (after Kumagai and Oba) uses a static permittivity of 7.3 to 14.3 by axis. Of two sites it is on the one that is lowest at a charge of +2, by 0.47 eV in PBEsol. Its other charges were started only there, and on another site its levels may differ.", "VASP then ran DD-RSH-CAM on three of the defect's structures and on the perfect cell, with the atoms held. Those are the states that were stable in r²SCAN or might become so, and the hybrid hasn't tested any other charge. The valence-band top is the perfect cell's highest level, moved by r²SCAN's step from its k-point to the true top, and the gap of 2.5 eV is DD-RSH-CAM's by our DFT code. These values leave out spin–orbit coupling, which narrows the ground state's gap by 0.25 eV. The 4f electrons of Ho are held in the core, so any band edge, level or trapping that they would bring is left out. DD-RSH-CAM's share of exact exchange falls from 100% at short range to 16% at long range, which is the inverse of the crystal's electronic permittivity, and is half way between at 0.4 Å.", "The remaining notes are on the crystal's structure and ground state.", "Ho is calculated as trivalent, with its 4f electrons held in the core, so their moment and levels are left out. Its PAW file is pslibrary's, regenerated with an added f projector that was set by agreement with VASP.", "The gap in r²SCAN+rVV10 is typically 20 to 30% too narrow, by our tests.", "With spin–orbit coupling a gap in r²SCAN+rVV10 is usually too narrow, so it needn't be nearer the real one than the gap without.", "The ground state's values with spin–orbit coupling are our DFT code's without it, plus the changes that VASP finds in r²SCAN, since our DFT code can't add it with our PAW files that hold 4f electrons in the core."], "caution": "Some of these results are doubtful; see the notes after them.", "structure": {"cell": {"a": 4.476, "b": 16.729, "c": 11.731}, "sites": [["Cs", "4c", 0, 0.2512, 0.25], ["Ho", "4a", 0, 0, 0], ["Cd", "4c", 0, 0.5414, 0.25], ["Te", "4c", 0, 0.936, 0.25], ["Te", "8f", 0, 0.3758, 0.5442]], "relaxed_in": "r²SCAN+rVV10", "starting_structure": "a measured one from the Crystallography Open Database"}, "values": {"host_band_gap_eV": 2.55, "stable_charges": [2, 0], "further_charges_may_be_stable": true, "transition_levels": [{"charges": "+2/0", "above_valence_band_eV": 0.92, "below_conduction_band_eV": 1.63}]}, "ground_state": {"method": "r²SCAN+rVV10", "program": "our DFT code", "energy_above_hull_meV_per_atom": 0, "magnetic_order_without_4f_moments": "none"}, "notes_on_the_results": {"notes": ["As the Fermi level rises through the gap, the defect's charge seems to go from +2 to 0. (+2/0) lies 0.92 eV above the valence-band top and 1.63 eV below the conduction-band bottom. It takes more than one electron at once, but there the charge +1 lies 0.01 eV higher, so near that a negative U isn't shown. No negative state was found to be stable in the gap.", "Counting from the valence-band top, the study from r²SCAN+rVV10's energies, in HSE06's gap of 2.2 eV, has (+2/+1) at 0.52 eV; (+1/0) at 0.54 eV. That puts (+2/+1) 1.67 eV and (+1/0) 1.65 eV below HSE06's conduction-band bottom.", "At a charge of +2, its nearest Cd (at first 2.78 Å away) moves about 0.8 Å outwards, and its 2 nearest Ho (at first 3.10 Å away) move about 0.45 Å outwards. At a charge of 0, its nearest Cd (at first 2.78 Å away) moves about 0.85 Å inwards, and its 2 nearest Ho (at first 3.10 Å away) move about 0.15 Å outwards.", "No run was made at a negative charge, since the search stops where PBEsol shows no level of the defect's own for more electrons, so such a state isn't ruled out.", "The study in r²SCAN has these doubts, which the hybrid hasn't tested. A separate search, for the crystal's doping limits, found this defect lower, with a formation energy at the valence-band top of 3.23 eV at a charge of −1 and 5.37 eV at −2, though perhaps on another site. So a stable charge or a level may be missing or wrong here.", "The remaining notes are on the crystal's structure and ground state.", "The ground state's band edges weren't searched for again with spin–orbit coupling, so its gap with that may be too wide."]}, "run_times": {"this_property": ["Our DFT code, r²SCAN DFPT permittivity and Born charges with their ground state (12 atoms, 48 k-points, 256-point k-mesh for the field's response in a reduced basis): 4.9 min on 16 vCPUs (AMD EPYC).", "Our DFT code, RPA@r²SCAN dielectric matrix at one q-point with its ground state (12 atoms, 3 k-points, 1,832 empty bands, 150 eV screening cutoff): 94 s on 16 vCPUs (Intel Xeon).", "Our DFT code, DD-RSH-CAM single point (12 atoms, 24 k-points): 2.3 min on 16 vCPUs (Intel Xeon).", "Our DFT code, DD-RSH-CAM's screened stand-in single point with band energies (12 atoms, 24 k-points, bands at 1 k-point): 4.4 min on 16 vCPUs (Intel Xeon).", "Our DFT code, r²SCAN single point, 2 runs (12 atoms): 14 s (24 k-points) and 29 s (120 k-points) on 4 vCPUs (Intel Xeon).", "Our DFT code, r²SCAN single point with band energies (12 atoms, 24 k-points, bands at 48 k-points): 6 s on 16 vCPUs (AMD EPYC).", "Our DFT code, r²SCAN single point with band energies, 2 runs (12 atoms): 20 s (24 k-points, bands at 8 k-points) and 31 s (81 k-points, bands at 4 k-points) on 4 vCPUs (Intel Xeon).", "Our DFT code, HSE06 single point with band energies (12 atoms, 24 k-points, bands at 1 k-point): 2.5 min on 16 vCPUs (AMD EPYC).", "Our DFT code, r²SCAN DFPT Γ-point phonons, permittivity and Born charges with their ground state (12 atoms, 48 k-points, 256-point k-mesh for the field's response in a reduced basis): 9.7 min on 16 vCPUs (AMD EPYC).", "pydefect, finite-size charge corrections, 9 runs: 2 to 3 s each on 4 vCPUs, summing to 25 s.", "Its runs, timed or not, include those on the perfect crystal, and the semilocal search for the defect's structures."]}}